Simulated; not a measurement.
{"formula": "BaAgAs", "space_group": "P6_3/mmc", "property": "point defect", "of": {"defect": "La on Ba's site"}, "method": {"name": "HSE06 supercell at one k-point, with the atoms held where r²SCAN+rVV10 left them after a search in PBEsol, and corrected for its size", "program": "VASP 6.6.1, with our DFT code for the band gap and the permittivities, and pydefect 0.10.1 for the correction"}, "notes": ["Only the nearest neighbours are listed, so longer bonds may be left out.", "A shallow level's depth isn't the hybrid's own, since the model takes its mass and permittivity from the study in r²SCAN."], "caution": "Some of these results are doubtful; see the notes after them.", "values": {"host_band_gap_eV": 0.69, "stable_charges": [1, 0], "transition_levels": [{"charges": "+1/0", "above_valence_band_eV": 0.69, "below_conduction_band_eV": 0.0, "kind": "shallow donor"}]}, "structure": {"cell": {"a": 4.607, "c": 8.91}, "sites": [["Ba", "2a", 0, 0, 0], ["Ag", "2c", "1/3", "2/3", 0.25], ["As", "2d", "1/3", "2/3", 0.75]], "relaxed_in": "r²SCAN+rVV10", "starting_structure": "a measured one from the Crystallography Open Database"}, "ground_state": {"method": "r²SCAN+rVV10", "program": "our DFT code", "energy_above_hull_meV_per_atom": 0, "magnetic_order": "none"}, "notes_on_the_results": {"notes": ["Charges from +1 to −1 were calculated, in a supercell of 48 atoms whose images lie 12.0 Å apart. There, at one mean-value k-point, away from Γ, VASP relaxed ten defect structures with PBEsol, and then, with r²SCAN+rVV10, the best at each charge that the defect held. A relaxation stops, often at its first step in the second functional, once it is predicted to gain under 4 meV more in the first or 8 meV in the second, and that gain is counted. One that runs out of steps may have up to 50 meV left. The size correction (after Kumagai and Oba) uses a static permittivity of 20 to 22 by axis, from our DFT code's perturbation theory with r²SCAN. That functional gives this crystal a direct gap of only 0.41 eV, so the permittivity is a rough one, from a coarse k-mesh that avoids the points of high symmetry.", "VASP then ran HSE06 on two of the defect's structures and on the perfect cell, with the atoms held. Those are the states that were stable in r²SCAN or might become so, with any other spin that lay lowest in PBEsol but that neither of the two could hold, and the hybrid hasn't tested any other charge. The valence-band top is the perfect cell's highest level, moved by r²SCAN's step from its k-point to the true top, and the gap of 0.7 eV is HSE06's by our DFT code.", "As the Fermi level rises through the gap, the defect's charge goes from +1 to 0. (+1/0) is shallow: no deeper state of its electron was found, and a hydrogen-like model with a calculated band mass of 0.081 free-electron masses binds it by under 0.01 eV. No negative state was found to be stable in the gap.", "Counting from the valence-band top, the study from r²SCAN+rVV10's energies, in the same gap, has (+1/0) shallow, under 0.01 eV from the conduction-band bottom by a hydrogen-like model.", "At a charge of +1, it has 6 As at 3.30 to 3.33 Å, 6 Ag at 3.41 Å and 8 Ba at 4.42 to 4.65 Å, where Ba had 6 Ag at 3.47 Å, 6 As at 3.47 Å and 8 Ba at 4.45 to 4.61 Å.", "Where La has a partly filled d or f shell, its levels are less sure, since its structures and spins come from semilocal functionals, and a hybrid too can misplace such a shell. At a charge of −1 the extra electrons spread widely from each of the search's usual starting structures that settled in PBEsol, whose conduction band lies too low. So four distorted starting structures were relaxed again at a k-point where that band lies 0.17 eV higher. None gave a settled structure with those electrons localised in the gap. A DX centre isn't ruled out.", "The remaining notes are on the crystal's structure and ground state.", "In r²SCAN+rVV10, a gap as narrow as this crystal's is often half the real one, or less."], "on_the_method": {"known_error": "Twenty donors' levels were 0.13 eV from measured ones on average, but the eight deeper than 0.1 eV were 0.3 off and the worst 1.2."}}, "run_times": {"this_property": ["Our DFT code, r²SCAN single point, 2 runs (6 atoms): 6 s (75 k-points) and 8 s (320 k-points) on 4 vCPUs (AMD EPYC).", "Our DFT code, r²SCAN single point with band energies, 2 runs (6 atoms, 196 k-points): 8 s (bands at 3 k-points) and 19 s (bands at 76 k-points) on 4 vCPUs (AMD EPYC).", "Our DFT code, HSE06 single point (6 atoms, 108 k-points): 23 s on 16 vCPUs (Intel Xeon).", "Our DFT code, r²SCAN single point with band energies (6 atoms, 196 k-points, bands at 4 k-points): 10 s on 4 vCPUs (Intel Xeon).", "Our DFT code, r²SCAN DFPT permittivity and Born charges with their ground state (6 atoms, 75 k-points): 5.0 min on 4 vCPUs (Intel Xeon).", "Our DFT code, r²SCAN DFPT Γ-point phonons with their ground state (6 atoms, 75 k-points): 16 min on 4 vCPUs (Intel Xeon).", "pydefect, finite-size charge corrections, 11 runs: 1 to 4 s each on 4 vCPUs, summing to 27 s.", "Its runs, timed or not, include those on the perfect crystal, and the semilocal search for the defect's structures."]}}